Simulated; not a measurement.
{"formula": "HfSi2", "space_group": "Cmcm", "property": "phonon-limited electrical resistivity", "method": {"name": "Harmonic phonons and their coupling to the electrons by linear response in PBEsol, with spin–orbit coupling, and then the Boltzmann equation, whose result our own script scales to the converged plasma energy", "program": "dft", "known_error": "In our tests on 16 heavy metals it gave 0.6 to 1.3 times the measured resistivities, and typically 0.85 times."}, "notes": ["The mesh of phonons stands for a supercell 12 Å wide. The electrons' smearing of 0.4 eV, with which the phonons were calculated, can hide a weak charge-density wave. For the sums over the Fermi surface, the phonons and their coupling were interpolated onto a much denser mesh.", "The resistivity that is given without an axis is the inverse of the conductivity's mean over directions, the mean free path is a mean too, and the plasma energy a root mean square.", "In our tests on 19 superconductors, which were without spin–orbit coupling, λ in PBEsol missed the value inferred from experiment by a factor of 1.4 on average.", "It's in PBEsol since the DFT code's linear response in r²SCAN doesn't take spin–orbit coupling."], "caution": "Some of these results are doubtful; see the notes after them.", "structure": {"cell": {"a": 3.655, "b": 14.587, "c": 3.642}, "sites": [["Hf", "4c", 0, 0.1058, 0.25], ["Si", "4c", 0, 0.4468, 0.25], ["Si", "4c", 0, 0.7498, 0.25]], "relaxed_in": "r²SCAN", "starting_structure": "a measured one from the Crystallography Open Database"}, "values": {"resistivity_300K_microohm_cm": 17, "resistivity_by_axis_300K_microohm_cm": {"a": 15, "b": 38, "c": 12}, "resistivity_rise_300K_percent_per_K": 0.4, "resistivity_77K_microohm_cm": 1.9, "resistivity_of_8nm_wire_along_best_of_three_axes_300K_microohm_cm": 31, "current_weighted_mean_free_path_300K_nm": 14, "drude_lifetime_300K_fs": 20, "electronic_thermal_conductivity_by_wiedemann_franz_300K_W_per_m_K": 42, "plasma_energy_eV": 3.7, "plasma_energy_by_axis_eV": {"a": 4.0, "b": 2.5, "c": 4.4}, "root_mean_square_fermi_speed_1e6_m_per_s": 0.62, "states_of_both_spins_at_fermi_level_per_eV_per_atom": 0.22, "electron_phonon_coupling_lambda": 0.23, "transport_electron_phonon_coupling": 0.22, "phonon_energy_below_which_half_of_the_transport_coupling_lies_meV": 26, "phonon_energy_below_which_half_of_the_resistivity_at_77K_lies_meV": 16}, "measured": ["Measured: plasma energy 1.5 eV (Drude parameters from optical data collated by Nava et al.).", "Measured: resistivity 60 μΩ cm (orthorhombic, 298 K).", "Measured: resistivity 45 μΩ cm (single crystal, high-purity bulk).", "Measured: resistivity 62 μΩ cm (bulk material, depends strongly on preparation)."], "ground_state": {"method": "r²SCAN", "program": "dft", "energy_above_hull_meV_per_atom": 10, "magnetic_order": "none"}, "notes_on_the_results": {"notes": ["The values aren't for the structure given, but for the one to which it relaxes again in PBEsol without spin–orbit coupling, where its volume is 2.0% smaller.", "In μΩ cm, the resistivity is 1207 times the transport coupling, λ_tr, over the square of the plasma energy in eV, times 0.90 for how fully 300 K excites the phonons, and times 0.98 for the rest: the current favours the states that scatter least, and the bands change within kT of the Fermi level. The rise with temperature and the value at 77 K are by Ziman's formula, which at 77 K lay 10 to 80% above the full Boltzmann equation in our tests.", "The wire is a square one along c, the best of three directions at right angles, whose walls scatter every electron diffusely. Wires in other directions may differ: in our two tests on cubic metals, they gave up to 7% more in NiAl, and about twice as much in ReO₃.", "The mean free path isn't scaled to the converged plasma energy, and its convergence with the mesh for the Fermi surface wasn't checked. With an eighth of the points on the mesh for the Fermi surface, the resistivity comes out 2% lower, and changes by up to 3% along single directions, and the wire's differs by 2%. The full mesh's density of states is within 3% of the converged one. The phonons' own mesh wasn't refined. At q = (0, 1, 0), q = (0, 1, 0.5), q = (0.5, 0.5, 0) and q = (0.5, 0.5, 0.5) in the reciprocal axes of the cell that is given, where a distortion would double the primitive cell, the phonons are merely interpolated, so an instability there could be missed."]}, "run_times": {"this_property": ["PBEsol single point, 2 runs (6 atoms): 2 s (100 k-points) and 6 s (896 k-points) on 4 vCPUs.", "PBEsol relaxation (6 atoms, 384 k-points, 6 steps): 16 s on 4 vCPUs (Intel Xeon Platinum 8175M).", "PBEsol+SOC DFPT electron–phonon coupling with its ground state, Boltzmann resistivity and Eliashberg equations (6 atoms, 540 k-points, 20-point q-mesh, 10,240-point fine k- and q-mesh): 6.3 h on 60 vCPUs (Intel Xeon).", "Together these used 379 vCPU-hours."]}}